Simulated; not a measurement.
{"title": "On bare anatase TiO₂(101), one Ti atom takes 1 dmae", "sort": "removal by an acid", "process": "A model of a step in thermal atomic layer etching. Materials and reagents are varied systematically, so this pair needn't be a known or workable etch.", "surface": "bare anatase TiO₂(101). The reacting atom is one of the top Ti atoms, chosen for its low coordination. It starts with 5 O as neighbours.", "notation": "Each energy is that of its equation's right side less the left, so it's negative where energy is released. What isn't in square brackets is a gas. dmae is 2-dimethylaminoethoxide.", "series": [{"series": "On oxides, a metal atom takes 1 dmae", "what_changes": "the surface", "here": "bare anatase TiO₂(101)"}, {"series": "On bare anatase TiO₂(101), one Ti atom takes 1 of an anionic ligand", "what_changes": "the ligand", "here": "dmae"}, {"series": "On bare anatase TiO₂(101), one Ti atom takes one dmae after another", "what_changes": "their number", "here": 1}], "method": {"slab": "The slab was cut from the bulk crystal, with 4 corrugated layers, of which the lowest is held. Its back is bare and relaxed. For this record DFT relaxed all but the 48 held atoms of the slab's 192 (Ti₆₄O₁₂₈), in a periodic cell of 12.73 by 12.73 Å at 107° (1.55 nm²) that is 32.5 Å high.", "dft": "Plane-wave PAW DFT in our DFT code, with a cutoff of 570 eV (around which the plane waves fade out), the Γ point alone, Gaussian smearing of 0.02 eV and a dipole correction. Each gas is one molecule in a box, at the same cutoff. Structures were converged on r²SCAN+rVV10's own forces, to 0.03 eV/Å unless a doubt says otherwise, by our optimiser, in which a learned potential only chooses the next point. Each energy is then a single point with a search for lower electronic states, magnetic ones included. The values in HSE06-D3(BJ), rev-vdW-DF2, RPBE and ωB97M-V are such single points on r²SCAN+rVV10's structures, and not those methods' own minima or saddles. RPBE has no dispersion term, so can put a state that dispersion binds, as it does a large adsorbed molecule, far too high. The values on a finer k-mesh are single points on the same structures.", "search": "Each changed surface was searched with the potential PET-MAD-S 1.6, learned from r²SCAN without spin, with D3(BJ) added, in 432 relaxations from random starts, short hot dynamics, ligands placed anew, hops of anions and hops of protons. Only forms in which every ligand is whole and bonded to the reacting atom, and no other metal atom has moved by over 1.6 Å, were counted. Those counts include a deeper search, from new starts and with more moves of anions, for the surface with 1 dmae on its Ti atom and 1 H on its O atoms. Molecules' shapes and spins were searched with the learned potential OrbMol-v2. DFT relaxed the lowest one or few of each, and its own lowest is given. A lower form may exist."}, "known_errors": ["This sort missed our check against whether acetylacetone etches oxide powders continuously, a little or not at all, which tests only an order. Over 9 cases, the energy of an atom's whole removal from one flat face in r²SCAN+rVV10 put 7 of 20 like pairs (35%) in the measured order, where the mark was 75% and chance gives 50%. So these energies alone don't tell which oxides an acid etches. No other acid was tested. Split afterwards, 4 of 6 pairs of one valence were right, but only 3 of the other 14. The likely reason is that these energies lack the entropy of the gas that is used up, and so favour a metal that takes more ligands.", "A search with twice the effort and another seed led DFT to a form of one of the changed surfaces over 0.1 eV lower in 11 of 46 repeated cases (by up to 1.33 eV). Those repeats were made without any deeper search. On halides, slabs with 1.5 to 2.1 times the atoms changed 12 cases' energies by 0.076 eV on average (2.1% of their mean size), and by at most 0.22. VASP, on the same structures and where it found the same total moments, changed 26 cases' energies by 0.035 eV on average (1.3% of their mean size), and by at most 0.18. A finer k-mesh changed 24 cases' energies by 0.007 eV on average (0.2% of their mean size), and by at most 0.08.", "With two or more ligands on the atom, one search alone can miss a far lower form. ", "Molecules and crystals passed our check of the changes between like cases, against measured or tabulated enthalpies, which include the vibrations that these energies lack. r²SCAN+rVV10's mean errors, with their shares of the enthalpies' mean size, were 0.17 eV (5%) for 19 sublimations of halides, 0.10 eV (9%) for 13 gaseous dimers and adducts, 0.31 eV (33%) for 9 gas reactions that each exchange two to four F for Cl (half of it from InF₃ alone) and 0.33 eV (35%) for 4 reactions that form gaseous acetylacetonates. In the first two groups its values mostly lie above the enthalpies. On r²SCAN+rVV10's structures the four shares were 4, 8, 50 and 52% in HSE06-D3(BJ); 11, 10, 39 and 46% in rev-vdW-DF2; 43, 42, 41 and 53% in RPBE; 4, 5, 35 and 24% in ωB97M-V.", "Energies are electronic ones, extrapolated to no smearing, with no zero-point, thermal or entropy terms and no spin–orbit coupling. They hold for this slab and coverage, and the slab's size wasn't varied for this case.", "These are differences between minima. No barrier was calculated, nor any decomposition of the ligands, and each gas is the one written molecule, though some would condense or form larger ones."], "values": [{"quantity": "energy to take up the last ligand from its acid", "definition": "[the starting surface] + Hdmae → [the surface with 1 dmae on its Ti atom and 1 H on its O atoms]", "eV": {"r²SCAN+rVV10": -2.05, "HSE06-D3(BJ)": -2.02, "rev-vdW-DF2": -1.74, "RPBE": -0.22, "ωB97M-V": -2.1, "r²SCAN+rVV10 on a finer k-mesh": -2.05}, "agreement": "The 4 methods with dispersion agree on the sign, and span 0.36 eV, or 18% of r²SCAN+rVV10's value. RPBE, without dispersion, has the same sign as r²SCAN+rVV10."}], "notes": ["With 1 dmae, 1 of the surface's own O has changed site. That state's energy includes this, on which the methods can differ much."], "states": {"about": "All of these are r²SCAN+rVV10's, unless a key names another method. An atom's number is its place in the cell, and a bonded neighbour is any atom within about 1.3 times the sum of the covalent radii. A slab's gap and edges are those of the whole thin slab at its k-points, surface states and underside included, so they aren't the material's own. The dipole is the whole cell's, and is positive where its positive end is on top. Numbers differ from state to state. Positions are those of the reacting atom, its ligands and their bonded neighbours, or of the atoms around a vacancy, with the vacuum along +z.", "each": [{"state": "the starting surface", "formula": "Ti₆₄O₁₂₈", "bonded_neighbours_Å": {"Ti181": "O149 1.77, O189 1.82, O173 1.97, O175 1.97, O164 2.03"}, "bonds_that_tie_it_to_the_surface_Å": {"Ti181": [1.77, 1.82, 1.97, 1.97, 2.03]}, "bader_charges_e": {"Ti181": 2.29}, "gap_eV": {"r²SCAN+rVV10": 2.84, "HSE06-D3(BJ)": 3.98}, "band_edges_from_the_vacuum_eV": {"r²SCAN+rVV10": {"highest_filled": -7.83, "lowest_empty": -4.99}, "HSE06-D3(BJ)": {"highest_filled": -8.55, "lowest_empty": -4.58}}, "dipole_e_Å": 0.01, "positions_Å": "O149 4.03 8.75 16.42; O164 6.37 7.03 17.39; O173 4.08 6.37 18.14; O175 6.32 9.41 18.14; Ti181 4.79 8.19 17.92; O189 3.51 9.14 18.80"}, {"state": "the surface with 1 dmae on its Ti atom and 1 H on its O atoms", "formula": "Ti₆₄C₄H₁₁NO₁₂₉", "other_starts_relaxed_by_dft_lie_higher_by_eV": [0.14, 0.32, 0.35, 0.35, 0.41], "bonded_neighbours_Å": {"Ti181": "O149 1.85, O164 1.92, O175 1.95, O189 1.97, O194 2.00, N197 2.33", "H193": "O173 0.97"}, "bonds_that_tie_it_to_the_surface_Å": {"Ti181": [1.85, 1.92, 1.95, 1.97]}, "ligands'_bonds_to_metal_atoms_Å": ["dmae: O194–Ti157 2.00, O194–Ti181 2.00, N197–Ti181 2.33"], "rise_from_its_starting_place_Å": 0.09, "bader_charges_e": {"Ti181": 2.33, "O194": -1.19, "N197": -1.07, "sum over the ligands": -0.46}, "gap_eV": {"r²SCAN+rVV10": 2.84, "HSE06-D3(BJ)": 3.97}, "band_edges_from_the_vacuum_eV": {"r²SCAN+rVV10": {"highest_filled": -7.02, "lowest_empty": -4.19}, "HSE06-D3(BJ)": {"highest_filled": -7.77, "lowest_empty": -3.79}}, "dipole_e_Å": 0.68, "positions_Å": "O149 3.97 8.83 16.52; Ti157 2.43 9.95 17.21; O164 6.30 7.07 17.42; O173 2.60 12.29 20.03; O175 6.28 9.46 18.09; Ti181 4.83 8.16 18.01; O189 4.04 6.36 18.13; H193 3.57 12.31 20.11; O194 3.31 9.16 18.83; C195 2.83 8.98 20.16; C196 3.67 7.90 20.79; N197 5.07 8.03 20.32; C198 5.67 9.26 20.87; C199 5.86 6.88 20.78; H200 1.78 8.66 20.13; H201 2.88 9.94 20.68; H202 3.32 6.92 20.47; H203 3.63 7.95 21.88; H204 5.19 10.15 20.45; H205 6.73 9.28 20.62; H206 5.56 9.27 21.96; H207 5.93 6.88 21.87; H208 5.40 5.95 20.44; H209 6.86 6.93 20.35"}, {"state": "Hdmae", "formula": "C₄H₁₁NO", "bonded_neighbours_Å": {"H1": "O2 0.97"}, "bader_charges_e": {"H1": 0.57, "O2": -1.14, "N5": -1.05}}]}, "run_times": ["r²SCAN+rVV10 relaxation in our DFT code, with the learned potential PET-MAD choosing the steps, 7 runs (192 to 209 atoms): 134 to 239 s each on 16 vCPUs (AMD EPYC, Intel Xeon).", "r²SCAN+rVV10 single point in our DFT code, with a search for lower electronic states, 8 runs (192 to 209 atoms): 193 to 1,262 s each on 16 vCPUs (AMD EPYC, AMD EPYC 9755, Intel Xeon).", "search for low forms with the learned potential PET-MAD and D3(BJ), 4 runs (195 to 209 atoms): 2,826 to 7,698 s each on 16 vCPUs (AMD EPYC, Intel Xeon).", "search for low forms with the learned potential PET-MAD and D3(BJ) (192 atoms): 4,160 s on 32 vCPUs (AMD EPYC).", "rev-vdW-DF2 single point in our DFT code, with a search for lower electronic states, 2 runs (192 to 209 atoms): 182 to 201 s each on 16 vCPUs (AMD EPYC).", "RPBE single point in our DFT code, with a search for lower electronic states, 2 runs (192 to 209 atoms): 100 to 111 s each on 16 vCPUs (AMD EPYC, Intel Xeon).", "HSE06-D3(BJ) single point in our DFT code, with a search for lower electronic states (192 atoms): 30 s on one H200.", "ωB97M-V single point in our DFT code, with a search for lower electronic states (192 atoms): 55 s on one H200.", "a run of our DFT code that needed more memory (192 atoms): 1,628 s on 16 vCPUs (Intel Xeon).", "r²SCAN+rVV10 single point in our DFT code, with a search for lower electronic states (192 atoms): 437 s on 32 vCPUs (Intel Xeon).", "HSE06-D3(BJ) single point in our DFT code, with a search for lower electronic states (209 atoms): 35 s on one H100.", "ωB97M-V single point in our DFT code, with a search for lower electronic states (209 atoms): 82 s on one H100.", "search for a molecule's low forms with the learned potential OrbMol-v2 (17 atoms): 43 s on 8 vCPUs (AMD EPYC).", "r²SCAN+rVV10 relaxation of a molecule in our DFT code, with the learned potential OrbMol-v2 choosing the steps (17 atoms): 22 s on 16 vCPUs (AMD EPYC).", "r²SCAN+rVV10 single point of a molecule in our DFT code, with a search for lower electronic states, 2 runs (17 atoms): 51 to 111 s each on 8 vCPUs (AMD EPYC, Intel Xeon).", "rev-vdW-DF2 single point of a molecule in our DFT code, with a search for lower electronic states (17 atoms): 31 s on 8 vCPUs (AMD EPYC).", "RPBE single point of a molecule in our DFT code, with a search for lower electronic states (17 atoms): 18 s on 8 vCPUs (AMD EPYC).", "HSE06-D3(BJ) single point of a molecule in our DFT code, with a search for lower electronic states (17 atoms): 17 s on one H200.", "ωB97M-V single point of a molecule in our DFT code, with a search for lower electronic states (17 atoms): 19 s on one H200."]}